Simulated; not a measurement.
{"formula": "RbPbGaF6", "space_group": "P312", "property": "effective masses", "method": {"name": "r²SCAN without spin–orbit coupling or phonons, as the bare bands' conductivity masses, averaged over each edge's carriers at 300 K", "program": "The DFT code and BoltzTraP2 26.3.1"}, "notes": ["A carrier's mass is the harmonic mean over directions.", "The distance to the next band is the least at one k-point, among the states within 0.1 eV of the edge.", "Spin–orbit coupling on its heavy atoms can change the masses markedly.", "Values are capped at 50 mₑ. A heavier mass is only rough, and the interpolation's noise can make it far too light.", "Coordinates of k are in the reciprocal axes of the conventional cell.", "The remaining notes are on the crystal's structure and ground state.", "Without spin–orbit coupling, the gap in r²SCAN of a halide of Tl or Pb is typically about 10% too narrow.", "With spin–orbit coupling a gap in r²SCAN is usually too narrow, so it needn't be nearer the real one than the gap without."], "caution": "Some of these results are doubtful; see the notes after them.", "values": {"electron_mass_mₑ": 1.2, "electron_masses_by_direction_mₑ": {"in the ab plane": 1.5, "along c": 0.82}, "electron_density_of_states_mass_mₑ": 1.2, "effective_density_of_conduction_states_at_300_K_per_cm3": 3.2e+19, "conduction_bottom_at": "A", "distance_to_the_next_conduction_band_eV": 2.28, "hole_mass_mₑ": 7.2, "hole_masses_by_direction_mₑ": {"in the ab plane": 4.9, "along c": "over 50"}, "hole_density_of_states_mass_mₑ": 14, "effective_density_of_valence_states_at_300_K_per_cm3": 1.2e+21, "valence_top_at": "near k = (0.33, 0.33, 0.4)", "distance_to_the_next_valence_band_eV": 1.42}, "structure": {"cell": {"a": 5.967, "c": 5.616}, "sites": [["Rb", "1a", 0, 0, 0], ["Pb", "1d", "1/3", "2/3", 0.5], ["Ga", "1f", "2/3", "1/3", 0.5], ["F", "6l", 0.4083, 0.0662, 0.6926]], "relaxed_in": "r²SCAN", "starting_structure": "a calculated one from the Alexandria database"}, "ground_state": {"method": "r²SCAN", "program": "dft", "energy_above_hull_meV_per_atom": 59, "magnetic_order": "none"}, "notes_on_the_results": {"notes": ["Holes, whose edge lies at a point near k = (0.33, 0.33, 0.4): 4.94 mₑ in the ab plane and 110 along c, with a harmonic mean of 7.25. Their density-of-states mass, with all bands and valleys, is 13.5 mₑ. At the edge's own wavevector, the next band lies 1.54 eV lower. Among the states within 0.1 eV of the edge, that vertical distance falls to about 1.42 eV."], "on_the_method": {"known_error": "We have no test on bands as narrow as its holes', whose masses depend strongly on the functional, and whose real carriers often hop as small polarons."}}, "run_times": {"this_property": ["r²SCAN single point with band energies, 3 runs (9 atoms, 4×4×4 k-mesh): from 8 s (bands at 1 k-point) to 17 s (bands at 52 k-points) on 4 vCPUs (Intel Xeon), summing to 38 s.", "r²SCAN single point with band energies, 3 runs (9 atoms, 4×4×4 k-mesh): from 14 s to 29 s (both of those: bands at 320 k-points) on 16 vCPUs (Intel Xeon), summing to 65 s.", "BoltzTraP2, band interpolation and Boltzmann transport (9 atoms, 2 bands, 313 irreducible k-points): 3 s on 4 vCPUs (AMD EPYC).", "Together these used 20 vCPU-minutes."]}}